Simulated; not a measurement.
{"formula": "Y2Pd4AlSn3", "space_group": "P-4m2", "property": "electric field gradients and quadrupole couplings", "method": {"name": "r²SCAN", "program": "our DFT code", "known_error": "In our tests on 74 crystals, 83 quadrupole couplings of various elements lay typically 10% from the measured ones, and within 25% four times in five, though small ones can be far off."}, "notes": ["The gradients are for atoms at rest. Vzz is the tensor's principal value of largest size. A coupling is the size of eQVzz/h, for the isotope's tabulated quadrupole moment Q (Stone, IAEA, INDC(NDS)-0833, 2021). A site's number counts its element's sites in the structure's order.", "Spin–orbit coupling is left out, which can move the gradients at and beside Sn. In our tests it moved some heavy elements' by next to nothing, and Bi's in Bi₂Se₃ by over half."], "caution": "Some of these results are doubtful; see the notes after them.", "structure": {"cell": {"a": 4.356, "c": 10.939}, "sites": [["Y", "2g", 0, 0.5, 0.2534], ["Pd", "1a", 0, 0, 0], ["Pd", "1b", 0.5, 0.5, 0], ["Pd", "2g", 0, 0.5, 0.6295], ["Al", "1c", 0.5, 0.5, 0.5], ["Sn", "1d", 0, 0, 0.5], ["Sn", "2g", 0, 0.5, 0.8642]], "relaxed_in": "r²SCAN", "starting_structure": "a guess, made by putting other elements into a known structure and scaling its cell"}, "values": {"sites": {"Y": {"Vzz_1e21_V_per_m2": 2.74, "asymmetry": 0.62}, "Pd1": {"Vzz_1e21_V_per_m2": 0.79, "asymmetry": 0.0, "isotope": "105Pd", "quadrupole_coupling_size_MHz": 12.6, "highest_NQR_line_MHz": 3.79}, "Pd2": {"Vzz_1e21_V_per_m2": 0.88, "asymmetry": 0.0, "isotope": "105Pd", "quadrupole_coupling_size_MHz": 14.0, "highest_NQR_line_MHz": 4.2}, "Pd3": {"Vzz_1e21_V_per_m2": -2.44, "asymmetry": 0.09, "isotope": "105Pd", "quadrupole_coupling_size_MHz": 39.0, "highest_NQR_line_MHz": 11.7}, "Al": {"Vzz_1e21_V_per_m2": -1.19, "asymmetry": 0.0, "Vzz_axis": "along c", "isotope": "27Al", "quadrupole_coupling_size_MHz": 4.22, "highest_NQR_line_MHz": 1.27}, "Sn1": {"Vzz_1e21_V_per_m2": -4.29, "asymmetry": 0.0}, "Sn2": {"Vzz_1e21_V_per_m2": -0.65, "asymmetry": 0.84}}}, "ground_state": {"method": "r²SCAN", "program": "our DFT code", "energy_above_hull_meV_per_atom": 90, "magnetic_order": "none"}, "notes_on_the_results": {"notes": ["By Löwdin's projections, Al's p orbital along the axis of Vzz holds 0.91 electrons, and the two across it 0.71 each on average. These counts move charge from anions to cations, so they compare only between sites with like neighbours, and to about 0.03 electron. In our tests an imbalance of under 0.2 electron followed the gradient poorly.", "The gradient at Pd1, Pd2 and Pd3 is what is left of large parts that cancel. In our repeats of gradients over 0.3 × 10²¹ V/m² that passed our other checks, our DFT code's and VASP's sizes differed by over a quarter at 3 of 36 sites of Pd and 12 of 55 of Pt.", "At Y, Pd1, Pd2, Pd3, Sn1 and Sn2, a coarser mesh of k-points may change the gradient by up to a quarter, or by 0.04 × 10²¹ V/m² where it is small.", "Where the asymmetry is near 1, Vzz's sign and axis say little."]}, "run_times": {"this_property": ["Our DFT code, r²SCAN single point with electric field gradients, 2 runs (10 atoms): 17 s (968 k-points) and 28 s (1,960 k-points) on 16 vCPUs (AMD EPYC).", "Our DFT code, r²SCAN single point (10 atoms, 432 k-points): 32 s on 4 vCPUs (AMD EPYC).", "Together these used 14 vCPU-minutes."]}}